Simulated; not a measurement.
{"formula": "Mg4PdZn3", "space_group": "P4/mmm", "property": "Bader charges", "method": {"name": "r²SCAN, with Bader's analysis of the density", "program": "our DFT code", "known_error": "In our tests on over 100 crystals, our DFT code's and VASP's mean charges of an element differed by 0.01 e in the median, and by about 0.3 e at most, in perchlorates, where our DFT code's match a calculation with all the electrons."}, "notes": ["Sites are numbered by element in the order of the structure's list, and are given only where an element's atoms differ by 0.05 e or more.", "A Bader charge is not an oxidation state: in a salt it's usually smaller, and in an alloy it also counts how the atoms share the space.", "Our own script averages the atoms' charges, and gives any maximum of the density on a bond between two like atoms of a non-metal or metalloid to those atoms.", "Electrons between the atoms, as in an electride, count as an atom's unless the density has a maximum there."], "values": {"mean_charges_e": {"Mg": 1.55, "Pd": -1.86, "Zn": -1.45}, "charges_of_unlike_sites_e": {"Zn1": -1.57, "Zn2": -1.39}, "mean_basin_volumes_Å3": {"Mg": 6.1, "Pd": 28.0, "Zn": 27.5}}, "structure": {"cell": {"a": 3.215, "c": 13.073}, "sites": [["Mg", "2g", 0, 0, 0.1156], ["Mg", "2g", 0, 0, 0.3713], ["Pd", "1c", 0.5, 0.5, 0], ["Zn", "1d", 0.5, 0.5, 0.5], ["Zn", "2h", 0.5, 0.5, 0.2419]], "relaxed_in": "r²SCAN", "starting_structure": "a calculated one from the Alexandria database"}, "ground_state": {"method": "r²SCAN", "program": "our DFT code", "energy_above_hull_meV_per_atom": 56, "magnetic_order": "none"}, "run_times": {"this_property": ["Our DFT code, r²SCAN single point with Bader charges (8 atoms, 676 k-points): 17 s on 4 vCPUs (AMD EPYC)."]}}